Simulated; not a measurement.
{"formula": "CaIrGa4", "space_group": "Pmma", "property": "orbital make-up of the electronic states", "method": {"name": "r²SCAN, with Löwdin's projections of the states", "program": "our DFT code", "known_error": "In our tests on 61 crystals, our DFT code and VASP agreed within 0.05 eV on a centre and 1 point on a share nine times in ten, but another choice of orbitals often changes a share by 10 to 60% of itself, and typically moves a centre by 0.1 eV, or by 0.3 for an early metal's d and 0.7 for a metal's p."}, "notes": ["Our DFT code projects the states on free atoms' orbitals, made orthogonal by Löwdin's method, and our own script averages over energy, so counts and shares are approximate.", "A shell's centre is the mean energy of the middle 80% of its filled states, over all its element's atoms, and its marks are the means around their 10% and 90% points. Its count includes its share of the bonds, so a formally empty shell has one too.", "Energies are from the Fermi level, and states are counted down to −12 eV, or −17 for Ga 4s and Ga 4p. A shell may have gaps between its marks, so its centre is a mean and needn't be a level. Weight in a distant band can pull a mark far out, and the centre too.", "Densities of states are of both spins, and are converged to about 5%, except beside narrow peaks and in dips. Those at the Fermi level are averaged over about 0.1 eV, so beside a steep edge they take in its tail.", "The rest of the states lies in shells that aren't named, such as most elements' outer s, or in no orbital, as between the atoms. Most metals' empty p shells aren't projected on, so their neighbours' counts and shares take in part of that weight.", "The empty d shell of Ca is projected on for the shares, and not for the counts.", "The d shell of Ca is wide enough to take in part of the neighbours' states, so its weight at the Fermi level can be too high.", "These states are calculated without spin–orbit coupling, which would split Ir 5d."], "values": {"filled_shells": {"Ir 5d": {"electrons_per_atom": 8.1, "centre_eV": -3.27, "lower_mark_eV": -5.5, "upper_mark_eV": -1.3}, "Ga 4s": {"electrons_per_atom": 1.1, "centre_eV": -6.47, "lower_mark_eV": -9.8, "upper_mark_eV": -2.4}, "Ga 4p": {"electrons_per_atom": 2.2, "centre_eV": -3.45, "lower_mark_eV": -8.2, "upper_mark_eV": -0.6}}, "states_at_the_fermi_level_per_eV_per_atom": 0.21, "mean_states_per_eV_per_atom_in_ranges_from_the_fermi_level": {"−1.5 to 0 eV": 0.45, "−0.3 to 0 eV": 0.27, "0 to 0.3 eV": 0.17, "0 to 1.5 eV": 0.21}, "shares_at_the_fermi_level_percent": {"Ga 4p": 59, "Ir 5d": 17, "Ca 3d": 12, "Ga 4s": 7, "the rest": 4}, "states_at_the_fermi_level_per_eV_per_atom_of_its_element": {"Ca 3d": 0.16, "Ir 5d": 0.22, "Ga 4s": 0.022, "Ga 4p": 0.19}}, "structure": {"cell": {"a": 7.877, "b": 4.002, "c": 6.952}, "sites": [["Ca", "2e", 0.25, 0, 0.382], ["Ir", "2e", 0.25, 0, 0.808], ["Ga", "2a", 0, 0, 0], ["Ga", "2f", 0.25, 0.5, 0.0594], ["Ga", "4j", 0.0631, 0.5, 0.6856]], "relaxed_in": "r²SCAN", "starting_structure": "a calculated one from the Alexandria database"}, "ground_state": {"method": "r²SCAN", "program": "our DFT code", "energy_above_hull_meV_per_atom": 42, "magnetic_order": "none"}, "notes_on_the_results": {"notes": ["Within 1.5 eV of the Fermi level the density of states, per eV and atom and averaged over about 0.1 eV, is highest (0.63) at −1.05 eV. Within 1.5 eV of the Fermi level it is lowest (0.12) at +0.70 eV."]}, "run_times": {"this_property": ["Our DFT code, r²SCAN single point with density of states, 2 runs (12 atoms, 225 k-points, 1,440-point k-mesh for the density of states): 32 to 36 s each on 16 vCPUs (AMD EPYC).", "Of these, the runs added for the analysis of the shells (methods run: r²SCAN) used 9.6 vCPU-minutes.", "Of these, the runs added for the analysis of the Fermi level (methods run: r²SCAN) used 8.5 vCPU-minutes.", "A calculation may also rest on runs that weren't added for it."]}}